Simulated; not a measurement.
{"formula": "La2YSbO7", "space_group": "Imma", "property": "lattice thermal conductivity", "of": {"temperature_K": 600}, "method": {"name": "the phonons' Boltzmann equation with three-phonon, four-phonon and isotope scattering, and wave-like tunnelling between branches, on forces from r²SCAN", "program": "The DFT code, phono3py 4.13 and FourPhonon 1.3, with our own scripts for the force constants", "known_error": "In our tests near 300 K, some in PBEsol, crystals that were too anharmonic for this method or had imaginary modes came out at 0.3 to 4 times the measured value."}, "notes": ["The crystal is taken as perfectly ordered, and any mixing of its elements on one kind of site, as in a solid solution, would usually lower the conductivity, and greatly if their masses differ widely.", "An element's sites are numbered in the order in which the structure lists them.", "Wavevectors q are in the reciprocal axes of the conventional cell.", "The values leave out spin–orbit coupling.", "The remaining notes are on the crystal's structure and ground state.", "The gap in r²SCAN is typically 20 to 30% too narrow, by our tests."], "caution": "Some of these results are doubtful; see the notes after them.", "values": {"conductivity_W_per_m_K": null}, "structure": {"cell": {"a": 7.644, "b": 7.741, "c": 10.881}, "sites": [["La", "4a", 0, 0, 0], ["La", "4c", 0.25, 0.25, 0.25], ["Y", "4d", 0.25, 0.25, 0.75], ["Sb", "4b", 0, 0, 0.5], ["O", "4e", 0, 0.25, 0.1296], ["O", "4e", 0, 0.25, 0.4436], ["O", "4e", 0, 0.25, 0.857], ["O", "16j", 0.1899, 0.0252, 0.6231]], "relaxed_in": "r²SCAN", "starting_structure": "a guess, made by putting other elements into another crystal's structure, and relaxing or resizing it with learned potentials"}, "ground_state": {"method": "r²SCAN", "program": "dft", "energy_above_hull_meV_per_atom": 0, "magnetic_order": "none"}, "notes_on_the_results": {"notes": ["The conductivity isn't settled, since at 600 K the calculated widths of its phonons are on average 8.3% of their frequencies, and we trust this perturbation theory only up to 8%. The fitted force constants give no imaginary phonon.", "The solution itself came to 1.60 W/(m K), as a mean over directions. That and the figures below may be far off, and count as no values. In our tests, crystals that were too anharmonic mostly came out at 0.4 to 0.9 times their measured conductivities, but CuI at 4 times. The force constants were fitted to the forces in 64 randomly displaced supercells, with Born charges found by perturbation theory with r²SCAN.", "By direction, the solution came to 1.45 W/(m K) along a, 1.78 along b and 1.57 along c.", "The heat capacity is 2.66 MJ/(m³ K). In displacements as large as classical thermal motion's, the cubic forces are 21% of the harmonic ones. The strongest bonds set that figure, which says little of a loosely held atom. Over all the modes, most of which carry little heat, the phonons' widths are on average 8.3% of their frequencies. Four-phonon collisions make 20% of the scattering of those that carry the heat.", "Half of the heat is carried by phonons below 58 cm⁻¹, and nine tenths below 369, in a spectrum that reaches 742. Half is carried by free paths of over 7.6 nm, in modes that hold 0.36% of the heat capacity. Half is carried by phonons that are faster than 3.2 km/s, and half by those that live longer than 1.9 ps. These medians follow whichever modes still carry the heat, so more scattering can raise them.", "By frequency, in steps of 100 cm⁻¹ from zero, the shares of the heat are 68, 13, 5, 4, 2 and 3%, with 4% above 600. By branch, counted from the lowest at each wavevector, the first 6 carry 6, 30, 7, 18, 5 and 1%, and the other 60 together 33%.", "These are the 8 modes with the largest shares of the heat on this mesh of 250 wavevectors, each with its number of equivalent wavevectors, its frequency, speed and lifetime, and their joint share: branch 4 at q = (0, 0, 1/5), ×2, 39 cm⁻¹, 6.2 km/s, 15 ps, 8.0%; branch 2 at q = (1/5, 0, 0), ×2, 31 cm⁻¹, 3.3 km/s, 30 ps, 7.5%; branch 4 at q = (0, 1/5, 0), ×2, 58 cm⁻¹, 6.5 km/s, 5.8 ps, 5.4%; branch 2 at q = (0, 1/5, 1/5), ×4, 36 cm⁻¹, 3.2 km/s, 14 ps, 5.0%; branch 2 at q = (1/5, 0, 1/5), ×4, 38 cm⁻¹, 3.3 km/s, 12 ps, 4.6%; branch 2 at q = (0, 1/5, 0), ×2, 34 cm⁻¹, 3.8 km/s, 8.7 ps, 2.7%; branch 2 at q = (0, 0, 1/5), ×2, 25 cm⁻¹, 3.9 km/s, 13 ps, 2.6%; branch 1 at q = (1/5, 0, 0), ×2, 30 cm⁻¹, 3.4 km/s, 7.8 ps, 1.9%. The modes nearest Γ also stand for the longer waves that the mesh misses, so their shares, and those of the lowest frequencies, depend on the mesh. The four-phonon rates are sampled at random, so the lifetime and share of a mode that is scattered mostly that way can be far off.", "It would be 18% higher without four-phonon scattering, the same with one isotope of each element, and the same by relaxation times. Tunnelling between modes gives 40% of it, or 0.64 W/(m K), which is left out of the shares of the heat above. Our own correction for the longest sound waves, which phono3py's mesh samples poorly, gives 11% of the conductivity. In grains of 100 nm, whose walls scatter every phonon, it is 1.42 W/(m K), or 89% as much. That includes 0.64 W/(m K) of tunnelling, which was calculated again with the walls' scattering added to the modes' widths. Of the heat in those grains, tunnelling aside, half is carried below 71 cm⁻¹ and nine tenths below 426, and the lowest three branches carry 39%. With tunnelling, the conductivity within such a grain is 1.25 W/(m K) along a, 1.63 along b and 1.37 along c. Tunnelling isn't calculated again for the mean values without four-phonon scattering and with one isotope of each element, but is held at 0.64 W/(m K).", "By the fitted force constants, the lowest optical mode at Γ is 33 cm⁻¹, with 97% of its kinetic energy on La (78% on La2 and 19% on La1); and the lowest mode of the waves that double the cell, at the zone-boundary point q = (0, 0, 1), is 27 cm⁻¹, with 79% of its kinetic energy on La (79% on La2) and 13% on O. Under 40 cm⁻¹ the fit can be off by tens of cm⁻¹, and can hide a weak instability. A mode can be low because its atoms are heavy, so these shares needn't show which atom is held most loosely.", "At 600 K its phonons are strongly damped. Heat then also shifts their frequencies, which is left out, and can change the value by a third or more.", "A separate calculation of its harmonic spectrum, by frozen waves, found no imaginary mode at its own wavevectors."]}, "run_times": {"this_property": ["Drawing of randomly displaced supercells: 2 s on 4 vCPUs (AMD EPYC).", "r²SCAN single point, 52 runs: from 9 s (110 atoms, 2 k-points) to 38 s (110 atoms, 2×2×2 k-mesh) on 16 vCPUs (AMD EPYC), summing to 13 min.", "r²SCAN single point, 16 runs: from 16 s (88 atoms, 2 k-points) to 30 s (66 atoms, 4 k-points) on 4 vCPUs (AMD EPYC), summing to 6.5 min.", "r²SCAN DFPT permittivity and Born charges with their ground state (22 atoms, 3×3×3 k-mesh, further k-points of its own for the field's response): 19 s on 16 vCPUs (AMD EPYC).", "phono3py and FourPhonon, phonon Boltzmann transport with three-phonon scattering and randomly sampled four-phonon processes, after a fit of force constants to given forces (22 atoms, 250 three-phonon q-points): 4.8 min on 16 vCPUs (AMD EPYC).", "Together these used 5.4 vCPU-hours."]}}